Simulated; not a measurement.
{"material": "amorphous Zn₆₆Si₂₂Ga₁₂ oxide", "nominal_atomic_percent": {"Ga": 5.26, "O": 56.14, "Si": 9.65, "Zn": 28.95}, "how_its_cells_were_made": "The learned potential PET-MAD-S 1.6 cooled 6 melts of about 99 atoms (starting temperature 3400 to 3900 K) at 75 to 86 K/ps, with its pressure corrected to DFT's, to 45% of their starting temperature, and then to 300 K in a few ps. VASP, in r²SCAN+rVV10 without spin, then relaxed each glass's atoms and volume at 0 K. Springs kept the hot anions from pairing. So fast a quench leaves more disorder than a real glass has, and the composition may really crystallise or unmix.", "cell": "Number 5 of 6. One cell's values scatter about the glass's.", "atoms_in_the_cell": {"Ga": 6, "O": 55, "Si": 9, "Zn": 28}, "structure": {"method": "A learned potential's quench, last relaxed in r²SCAN+rVV10 by our DFT code.", "cubic_cell_side_angstrom": 10.551, "positions_angstrom": {"Ga": [[9.57, 5.66, 1.06], [2.82, 6.6, 5.52], [9.38, 0.85, 9.15], [0.65, 4.85, 3.62], [10.19, 4.18, 8.79], [3.69, 8.74, 8.09]], "O": [[10.53, 3.08, 3.46], [9.44, 8.39, 2.97], [2.86, 2.51, 4.71], [2.79, 3.59, 1.81], [9.17, 2.6, 8.52], [1.98, 1.19, 0.83], [0.94, 10.5, 3.43], [0.42, 3.87, 7.03], [9.55, 4.19, 0.02], [4.01, 5.18, 9.35], [8.78, 1.04, 3.65], [3.73, 8.35, 6.3], [2.62, 7.35, 8.89], [5.08, 1.52, 7.47], [8.36, 3.2, 5.12], [8.12, 10.46, 8.25], [1.47, 9.74, 6.42], [9.6, 8.82, 5.8], [0.48, 0.52, 8.51], [9.3, 0.77, 0.49], [0.09, 1.26, 5.89], [8.09, 6.17, 2.05], [5.76, 2.19, 4.8], [2.91, 10.06, 9.05], [5.42, 9.27, 8.7], [6.34, 0.01, 2.56], [9.17, 5.54, 7.87], [4.16, 10.36, 4.18], [5.45, 4.87, 3.46], [7.14, 6.25, 5.24], [2.42, 1.62, 7.09], [6.83, 9.77, 5.49], [3.92, 2.46, 10.15], [2.4, 7.73, 3.78], [1.18, 8.97, 0.98], [6.43, 4.11, 7.83], [8.11, 3.23, 2.36], [9.75, 7.22, 0.08], [2.24, 5.04, 4.46], [5.67, 7.08, 10.15], [4.56, 5.93, 5.63], [2.65, 5.3, 7.12], [5.85, 4.6, 0.47], [5.45, 7.54, 3.7], [7.35, 7.63, 8.19], [3.71, 6.26, 1.15], [7.31, 9.01, 0.07], [6.85, 1.76, 10.18], [1.37, 5.1, 9.52], [1.1, 7.16, 6.17], [9.9, 5.69, 4.53], [4.08, 9.44, 1.7], [0.65, 5.8, 2.0], [4.26, 1.52, 2.09], [10.51, 8.37, 8.22]], "Si": [[2.64, 5.72, 8.65], [8.91, 2.68, 3.68], [3.21, 2.22, 1.04], [4.84, 5.79, 0.07], [5.67, 6.12, 4.5], [0.39, 8.5, 6.67], [4.72, 0.06, 2.63], [1.08, 0.72, 7.05], [6.46, 8.28, 9.43]], "Zn": [[6.94, 0.76, 4.35], [8.54, 6.88, 3.97], [9.11, 7.17, 8.86], [9.44, 2.66, 6.58], [7.97, 9.19, 6.85], [0.8, 7.86, 2.58], [8.41, 8.12, 1.36], [7.26, 5.67, 7.17], [3.76, 3.87, 3.62], [1.21, 1.71, 4.19], [8.42, 2.69, 0.44], [6.27, 3.05, 6.33], [2.36, 9.55, 4.46], [10.4, 5.6, 6.33], [2.79, 9.94, 0.38], [3.92, 7.63, 2.49], [5.24, 8.85, 5.21], [5.72, 3.28, 9.48], [2.2, 3.58, 6.25], [6.42, 0.66, 8.44], [4.2, 1.39, 5.64], [6.81, 4.64, 2.15], [3.52, 1.31, 8.67], [7.23, 0.3, 0.87], [9.7, 9.97, 4.19], [0.37, 0.24, 1.49], [2.09, 5.1, 0.85], [0.96, 8.14, 9.85]]}}, "density": {"method": "The volume that VASP's r²SCAN+rVV10 gave after the learned potential's quench.", "known_error": "It was 4% from the measured density (root mean square) in 45 oxide glasses and dense films.", "g_per_cm3": 4.78}, "thermal_conductivity": {"method": "Calculated by the harmonic theory of Allen and Feldman, in r²SCAN+rVV10 without spin, by our plane-wave PAW DFT code. That relaxed the cell's atoms again at its volume, to 0.003 eV/Å, and found its force constants by perturbation theory, at 500 eV and Γ. They were interpolated to 4×4×4 wavevectors, with the long-ranged forces of the Born charges. A mode's diffusivity sums its couplings to the others by the heat flux, and we gave that sum's delta function a Gaussian's standard deviation of 1.1 meV, which is four spacings of the lower half of the modes. The modes have Bose–Einstein statistics, and the structure is frozen at every temperature. Anharmonicity, the long free paths of sound waves, any electrons' heat and a film's interfaces are left out.", "known_error": "It usually reads low, and it failed its check on films. For about 55 bulk oxide glasses at room temperature, it gave a median 0.8 of the measured value, and 0.65 to 1.1 for eight in ten. About a quarter of those were measured as diffusivities, which we multiplied by our own heat capacities. For 19 oxide and nitride films the median was 0.8 too, but that range was 0.5 to 1.6, and it predicted the changes between one laboratory's films no better than assuming none. In–Zn and In–Ga–Zn oxides read 0.45 to 0.75, and no oxide of Hf or Zr could be checked. Other temperatures are nearly unchecked, and the cold values can be much lower still, as Si₃N₄'s was at 100 K.", "at_300_k_w_per_m_k": 0.699, "along_x_y_and_z_at_300_k_w_per_m_k": [0.679, 0.703, 0.715], "by_temperature_w_per_m_k": {"100 K": 0.431, "150 K": 0.543, "200 K": 0.615, "250 K": 0.664, "300 K": 0.699, "400 K": 0.742, "500 K": 0.767, "600 K": 0.782}}, "dielectric_response": {"method": "Perturbation theory in r²SCAN+rVV10 by our DFT code, on a shifted 2×2×2 mesh, with the ions' part from the harmonic modes at Γ. One soft mode can dominate that part in a cell.", "known_error": "These weren't themselves checked against measurements. In 356 oxide cells both constants were a median 2% above those of a method in VASP, whose static constant erred by about 25% against measured oxides. That one was 1.6 to 1.8 times too high for five of nine films with much La or Zr, and only 0.4 to 0.6 of the four highest measured constants, those of Nb₂O₅, SrTa₂O₆, LaLuO₃ and a bismuth borate.", "electronic_dielectric_constant": 3.46, "static_dielectric_constant": 10.5, "mean_born_charges_e": {"Ga": 2.89, "O": -1.9, "Si": 3.21, "Zn": 2.09}}, "run_times": ["r²SCAN+rVV10 relaxation, perturbation theory with a field and Allen–Feldman sums in our DFT code (98 atoms): 470 s on 16 vCPUs (AMD EPYC)."]}